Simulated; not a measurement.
{"formula": "Sc2MgAu", "space_group": "P4/mmm", "property": "orbital make-up of the electronic states", "method": {"name": "r²SCAN, with Löwdin's projections of the states", "program": "our DFT code", "known_error": "In our tests on 61 crystals, our DFT code and VASP agreed within 0.05 eV on a centre and 1 point on a share nine times in ten, but another choice of orbitals often changes a share by 10 to 60% of itself, and typically moves a centre by 0.1 eV, or by 0.3 for an early metal's d and 0.7 for a metal's p."}, "notes": ["Our DFT code projects the states on free atoms' orbitals, made orthogonal by Löwdin's method, and our own script averages over energy, so counts and shares are approximate.", "A shell's centre is the mean energy of the middle 80% of its filled states, over all its element's atoms, and its marks are the means around their 10% and 90% points. Its count includes its share of the bonds, so a formally empty shell has one too.", "Energies are from the Fermi level, and states are counted down to −12 eV, or −17 for Sc 3d. A shell may have gaps between its marks, so its centre is a mean and needn't be a level. Weight in a distant band can pull a mark far out, and the centre too.", "Densities of states are of both spins, and are converged to about 5%, except beside narrow peaks and in dips. Those at the Fermi level are averaged over about 0.1 eV, so beside a steep edge they take in its tail.", "The rest of the states lies in shells that aren't named, such as most elements' outer s, or in no orbital, as between the atoms. Most metals' empty p shells aren't projected on, so their neighbours' counts and shares take in part of that weight.", "The d shell of Sc is wide enough to take in part of the neighbours' states, so its weight in the filled states and at the Fermi level can be too high.", "These states are calculated without spin–orbit coupling, which would split Au 5d."], "values": {"filled_shells": {"Sc 3d": {"electrons_per_atom": 2.0, "centre_eV": -1.62, "lower_mark_eV": -5.1, "upper_mark_eV": -0.2}, "Au 5d": {"electrons_per_atom": 9.6, "centre_eV": -5.25, "lower_mark_eV": -5.8, "upper_mark_eV": -4.4}}, "states_at_the_fermi_level_per_eV_per_atom": 0.77, "mean_states_per_eV_per_atom_in_ranges_from_the_fermi_level": {"−1.5 to 0 eV": 0.67, "−0.3 to 0 eV": 0.65, "0 to 0.3 eV": 0.75, "0 to 1.5 eV": 1.24}, "shares_at_the_fermi_level_percent": {"Sc 3d": 73, "Au 5d": 3, "the rest": 24}, "states_at_the_fermi_level_per_eV_per_atom_of_its_element": {"Sc 3d": 1.12, "Au 5d": 0.089}}, "structure": {"cell": {"a": 3.502, "c": 6.828}, "sites": [["Sc", "2g", 0, 0, 0.2679], ["Mg", "1c", 0.5, 0.5, 0], ["Au", "1d", 0.5, 0.5, 0.5]], "relaxed_in": "r²SCAN", "starting_structure": "a calculated one from the Alexandria database"}, "ground_state": {"method": "r²SCAN", "program": "our DFT code", "energy_above_hull_meV_per_atom": 73, "magnetic_order": "none"}, "notes_on_the_results": {"notes": ["Within 1.5 eV of the Fermi level the density of states, per eV and atom and averaged over about 0.1 eV, is highest (1.91) at +1.40 eV. Within 1.5 eV of the Fermi level it is lowest (0.42) at the lower end of that range."]}, "run_times": {"this_property": ["Our DFT code, r²SCAN single point with density of states (4 atoms, 500 k-points, 3,610-point k-mesh for the density of states): 31 s on 4 vCPUs (Intel Xeon)."]}}